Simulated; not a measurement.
{"formula": "Li3AuSe2", "space_group": "Ibam", "property": "orbital make-up of the electronic states", "method": {"name": "r²SCAN, with Löwdin's projections of the states", "program": "our DFT code", "known_error": "In our tests on 61 crystals, our DFT code and VASP agreed within 0.05 eV on a centre and 1 point on a share nine times in ten, but another choice of orbitals often changes a share by 10 to 60% of itself, and typically moves a centre by 0.1 eV, or by 0.3 for an early metal's d and 0.7 for a metal's p."}, "notes": ["Our DFT code projects the states on free atoms' orbitals, made orthogonal by Löwdin's method, and our own script averages over energy, so counts and shares are approximate.", "A shell's centre is the mean energy of the middle 80% of its filled states, over all its element's atoms, and its marks are the means around their 10% and 90% points. Its count includes its share of the bonds, so a formally empty shell has one too.", "Energies are from the valence-band top, and states are counted down to −12 eV, or −17 for Se 4p. A shell may have gaps between its marks, so its centre is a mean and needn't be a level. Weight in a distant band can pull a mark far out, and the centre too.", "The shares of the highest filled and the lowest empty state are means over any states that are degenerate with them. Those within 0.3 eV can differ, since a flatter band nearby can outweigh that state.", "These states are calculated without spin–orbit coupling, which would split Au 5d and Se 4p.", "The remaining notes are on the crystal's structure and ground state.", "The gap in r²SCAN is typically 20 to 30% too narrow, by our tests.", "With spin–orbit coupling a gap in r²SCAN is usually too narrow, so it needn't be nearer the real one than the gap without."], "caution": "Some of these results are doubtful; see the notes after them.", "values": {"filled_shells": {"Au 5d": {"electrons_per_atom": 9.6, "centre_eV": -3.1, "lower_mark_eV": -4.3, "upper_mark_eV": -1.3}, "Se 4p": {"electrons_per_atom": 5.2, "centre_eV": -1.99, "lower_mark_eV": -4.4, "upper_mark_eV": -0.5}}, "shares_within_0.3_eV_of_the_valence_band_top_percent": {"Se 4p": 72, "Au 5d": 20, "the rest": 8}, "shares_within_0.3_eV_of_the_conduction_band_bottom_percent": {"Se 4p": 4, "Au 5d": 1, "the rest": 95}, "shares_of_the_highest_filled_state_percent": {"Se 4p": 63, "Au 5d": 24, "the rest": 13}, "shares_of_the_lowest_empty_state_percent": {"the rest": 100}}, "structure": {"cell": {"a": 6.087, "b": 11.684, "c": 6.59}, "sites": [["Li", "4a", 0, 0, 0.25], ["Li", "8g", 0, 0.2786, 0.25], ["Au", "4d", 0.5, 0, 0], ["Se", "8j", 0.2046, 0.141, 0]], "relaxed_in": "r²SCAN", "starting_structure": "a calculated one, made by putting other elements into a structure from the Materials Project or the Crystallography Open Database and relaxing it with the learned potential PET-OMat"}, "ground_state": {"method": "r²SCAN", "program": "our DFT code", "energy_above_hull_meV_per_atom": 2, "magnetic_order": "none"}, "notes_on_the_results": {"notes": ["The rest of the states lies in shells that aren't named, such as most elements' outer s, or in no orbital, as between the atoms. At the conduction-band bottom it is so large that the named shells are a poor description. Most metals' empty p shells aren't projected on, so their neighbours' counts and shares take in part of that weight.", "The remaining notes are on the crystal's structure and ground state.", "Learned potentials relaxed some other structures of this formula and put them higher, and DFT didn't calculate them, so one may still be lower."]}, "run_times": {"this_property": ["Our DFT code, r²SCAN single point with density of states (12 atoms, 5×5×5 k-mesh, 11×11×11 k-mesh for the density of states): 15 s on 16 vCPUs (Intel Xeon)."]}}